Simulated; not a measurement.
{"material": "amorphous Si₀.₉Al₀.₁O₁.₉₅ on GaSb", "family": "amorphous insulators on silicon, germanium and other cubic channels", "design": {"channel": "GaSb", "host": "Si", "guest": "Al", "share": 0.1, "nitrogen": 0}, "what": "one cell of amorphous Si₀.₉Al₀.₁O₁.₉₅", "formula": "Al4O78Si36", "method": "Quenched from the melt with the learned potential PET-MAD, which also gave the vibrations, and relaxed with its cell in r²SCAN (our DFT code). The gap with vibrations is from one snapshot, so its difference from the gap at rest is noisy. A gap is at Γ. It passes over one filled level for every 20 anions, and up to as many empty ones that are spread over fewer than ten atoms. The optical permittivity is from r²SCAN in VASP.", "check_against_measurements": {"summary": "This method failed its check, against internal photoemission from one group on 12 channels and photoemission from seven groups on silicon. Between channels, a change in the insulator's conduction edge over the channel's valence edge was 0.68 eV off (root mean square), where 0.5 was allowed and predicting no change gives 0.70. A change of insulator was 0.69 eV off for electrons, against 0.64, and 0.87 for holes, against 0.92. Without silica, both were about twice as far off as predicting no change. Against internal photoemission, the conduction edges of insulators other than silica lay 0.5 eV too low on silicon, on average, and 0.5 eV too high on germanium. Barriers for holes were 0.7 eV too high on average, and Al₂O₃'s and HfO₂'s on silicon 0.9 to 2.3 eV too high. Nine of the alloy channels weren't compared, SiGe among them. The channel's gap, which the barrier for electrons subtracts, is unchecked, as are the density, the permittivity and the bonds.", "properties": {}}, "caveats": ["By our own rule, a cell is partly crystallised if its cations' strongest Bragg peak is over half a perfect crystal's. Glassy ones have 0.15 to 0.4 of it, and some lie between.", "The hybrid's gaps of these glasses can miss those of real films by about 2 eV either way. Silica's is 9.9 eV against a measured 8.9 (Afanas'ev and Stesmans, 2000)."], "quench_ps": 13.8, "partly_crystallised": false, "density_g_cm3": 2.317, "optical_permittivity_zz": 2.212, "gap_ev": {"r2scan": 5.45, "hse06": 6.563, "dielectric_dependent_pbe0": 9.453, "dielectric_dependent_pbe0_with_vibrations": 8.879}, "cations": {"Al": {"anions_around": 4.0, "median_bond_angstrom": 1.753}, "Si": {"anions_around": 4.0, "median_bond_angstrom": 1.62}}, "largest_force_left_ev_angstrom": 0.035, "structure_from_learned_potential": {"lattice_angstrom": [[11.946, 0.0, 0.0], [0.0, 11.946, 0.0], [0.0, 0.0, 11.946]], "sites_fractional": [["O", 0.6511, 0.8832, 0.3936], ["Si", 0.0747, 0.7574, 0.6676], ["O", 0.3919, 0.0413, 0.9836], ["O", 0.7532, 0.3634, 0.224], ["Si", 0.5145, 0.554, 0.4132], ["O", 0.9993, 0.4681, 0.6948], ["Si", 0.679, 0.5467, 0.7795], ["O", 0.6062, 0.7517, 0.1795], ["O", 0.7167, 0.653, 0.8689], ["Al", 0.8293, 0.6134, 0.9792], ["O", 0.169, 0.9734, 0.0773], ["O", 0.1979, 0.1534, 0.901], ["O", 0.3556, 0.6169, 0.6825], ["O", 0.1788, 0.7725, 0.7594], ["O", 0.1498, 0.6598, 0.6017], ["O", 0.919, 0.2181, 0.3301], ["O", 0.0895, 0.8129, 0.1959], ["O", 0.8088, 0.3836, 0.4303], ["Si", 0.6253, 0.9272, 0.6763], ["Si", 0.0569, 0.0147, 0.6232], ["O", 0.1234, 0.1783, 0.3189], ["O", 0.4379, 0.795, 0.0575], ["O", 0.5713, 0.5807, 0.7071], ["O", 0.3757, 0.5642, 0.1238], ["O", 0.5478, 0.2298, 0.7023], ["Si", 0.5985, 0.1399, 0.7881], ["Si", 0.503, 0.1058, 0.0184], ["O", 0.8139, 0.2951, 0.0154], ["Si", 0.6205, 0.7838, 0.4881], ["Al", 0.5712, 0.0011, 0.3374], ["O", 0.5463, 0.6847, 0.4356], ["Si", 0.3389, 0.4458, 0.0646], ["O", 0.1184, 0.2805, 0.721], ["Al", 0.8049, 0.8455, 0.4119], ["Si", 0.7453, 0.4482, 0.3292], ["O", 0.4015, 0.5429, 0.3397], ["O", 0.1886, 0.9688, 0.3136], ["Si", 0.8769, 0.6615, 0.2358], ["O", 0.9206, 0.0637, 0.6682], ["Si", 0.8916, 0.1858, 0.0319], ["O", 0.7568, 0.9115, 0.1734], ["O", 0.1389, 0.6701, 0.0296], ["O", 0.7117, 0.002, 0.605], ["Si", 0.5535, 0.4621, 0.9694], ["O", 0.614, 0.3922, 0.0659], ["Si", 0.651, 0.7786, 0.8668], ["O", 0.2829, 0.105, 0.463], ["Si", 0.1125, 0.685, 0.1634], ["O", 0.4177, 0.2609, 0.5324], ["Si", 0.7083, 0.0382, 0.1496], ["Si", 0.342, 0.6172, 0.2442], ["O", 0.0037, 0.0238, 0.2238], ["O", 0.1759, 0.5691, 0.814], ["O", 0.5405, 0.5973, 0.989], ["O", 0.4271, 0.416, 0.9646], ["Si", 0.424, 0.274, 0.6664], ["Si", 0.48, 0.8127, 0.1858], ["O", 0.7979, 0.5031, 0.0585], ["O", 0.7952, 0.5318, 0.7146], ["O", 0.4795, 0.5015, 0.531], ["O", 0.7487, 0.7523, 0.5137], ["O", 0.8112, 0.178, 0.5149], ["Si", 0.3677, 0.2289, 0.185], ["O", 0.1429, 0.0648, 0.7108], ["O", 0.9873, 0.3084, 0.5357], ["O", 0.3937, 0.7403, 0.2594], ["O", 0.5566, 0.8451, 0.5929], ["O", 0.9309, 0.5845, 0.8827], ["O", 0.3234, 0.2046, 0.7249], ["O", 0.3362, 0.3598, 0.1645], ["Si", 0.1979, 0.178, 0.7706], ["Si", 0.8237, 0.0505, 0.5529], ["Si", 0.8689, 0.1572, 0.7816], ["O", 0.8143, 0.0953, 0.0914], ["O", 0.2657, 0.1591, 0.1386], ["O", 0.3322, 0.6559, 0.9206], ["O", 0.6964, 0.8257, 0.9832], ["O", 0.6694, 0.0846, 0.2681], ["O", 0.6965, 0.8481, 0.7626], ["Si", 0.9254, 0.5684, 0.7486], ["Si", 0.4036, 0.1638, 0.4376], ["O", 0.5573, 0.1721, 0.9108], ["Si", 0.2292, 0.6489, 0.7156], ["Si", 0.7129, 0.8015, 0.115], ["O", 0.2068, 0.627, 0.243], ["O", 0.9959, 0.619, 0.1903], ["O", 0.2218, 0.4719, 0.0022], ["O", 0.4182, 0.4049, 0.7083], ["O", 0.5181, 0.7629, 0.8606], ["O", 0.0779, 0.0558, 0.4975], ["O", 0.608, 0.0276, 0.0588], ["O", 0.8999, 0.2774, 0.7334], ["O", 0.9243, 0.1401, 0.9042], ["O", 0.6362, 0.4471, 0.8602], ["O", 0.3954, 0.2223, 0.3167], ["Si", 0.8855, 0.273, 0.4496], ["Si", 0.1711, 0.0758, 0.396], ["Al", 0.2528, 0.0785, 0.0178], ["Si", 0.4537, 0.5256, 0.6592], ["O", 0.5556, 0.015, 0.751], ["O", 0.9938, 0.2125, 0.1189], ["O", 0.4812, 0.1974, 0.1162], ["O", 0.4877, 0.9341, 0.2373], ["O", 0.6189, 0.4843, 0.362], ["O", 0.9596, 0.6914, 0.6987], ["O", 0.871, 0.9642, 0.4644], ["Si", 0.1167, 0.9465, 0.197], ["Si", 0.0095, 0.159, 0.2457], ["O", 0.8158, 0.7057, 0.1087], ["O", 0.7368, 0.1381, 0.7833], ["Si", 0.4516, 0.6998, 0.9637], ["Si", 0.7469, 0.3852, 0.091], ["Si", 0.2116, 0.5939, 0.9435], ["Si", 0.006, 0.3353, 0.6691], ["O", 0.0422, 0.8803, 0.6229], ["O", 0.8093, 0.5629, 0.2951], ["O", 0.5015, 0.0724, 0.4412], ["O", 0.874, 0.7705, 0.3104]]}, "structure_after_r2scan": {"lattice_angstrom": [[11.898, 0.209, 0.017], [0.209, 12.076, -0.285], [0.017, -0.285, 11.819]], "sites_fractional": [["O", 0.6449, 0.8816, 0.3943], ["Si", 0.0692, 0.7554, 0.6644], ["O", 0.3945, 0.0451, 0.9844], ["O", 0.7685, 0.3659, 0.2194], ["Si", 0.5171, 0.5556, 0.414], ["O", 0.0004, 0.4641, 0.6897], ["Si", 0.6808, 0.5429, 0.7764], ["O", 0.6088, 0.7578, 0.1771], ["O", 0.7166, 0.6502, 0.8673], ["Al", 0.8324, 0.6099, 0.9764], ["O", 0.1739, 0.9743, 0.0738], ["O", 0.1937, 0.1518, 0.9043], ["O", 0.3557, 0.6196, 0.6727], ["O", 0.1708, 0.7678, 0.7601], ["O", 0.1478, 0.6586, 0.593], ["O", 0.9072, 0.2078, 0.3327], ["O", 0.0877, 0.8149, 0.1852], ["O", 0.8047, 0.3833, 0.4336], ["Si", 0.6264, 0.9303, 0.6819], ["Si", 0.0563, 0.0111, 0.623], ["O", 0.1156, 0.1731, 0.324], ["O", 0.4324, 0.7938, 0.0583], ["O", 0.5689, 0.576, 0.7097], ["O", 0.3816, 0.5631, 0.1233], ["O", 0.5422, 0.2325, 0.7124], ["Si", 0.5975, 0.1458, 0.7965], ["Si", 0.5044, 0.1067, 0.0243], ["O", 0.8141, 0.2881, 0.009], ["Si", 0.6177, 0.7869, 0.49], ["Al", 0.5686, 0.0019, 0.3388], ["O", 0.5459, 0.6842, 0.4447], ["Si", 0.3459, 0.4452, 0.0617], ["O", 0.1141, 0.2753, 0.7242], ["Al", 0.8007, 0.8464, 0.4138], ["Si", 0.7529, 0.4503, 0.3285], ["O", 0.4022, 0.55, 0.3418], ["O", 0.191, 0.9665, 0.308], ["Si", 0.88, 0.6573, 0.2358], ["O", 0.9195, 0.0678, 0.6669], ["Si", 0.8909, 0.1792, 0.0324], ["O", 0.7638, 0.9118, 0.1725], ["O", 0.1409, 0.6659, 0.0229], ["O", 0.7122, 0.0015, 0.6114], ["Si", 0.5607, 0.4637, 0.967], ["O", 0.6239, 0.406, 0.0687], ["Si", 0.6522, 0.7772, 0.8655], ["O", 0.2782, 0.1065, 0.4641], ["Si", 0.1144, 0.686, 0.158], ["O", 0.4067, 0.2635, 0.5409], ["Si", 0.7107, 0.037, 0.1522], ["Si", 0.3466, 0.6227, 0.2445], ["O", 0.0018, 0.0202, 0.2197], ["O", 0.182, 0.5646, 0.8031], ["O", 0.5421, 0.5981, 0.9846], ["O", 0.4385, 0.4114, 0.9628], ["Si", 0.4179, 0.2776, 0.6757], ["Si", 0.4793, 0.8151, 0.186], ["O", 0.8158, 0.4972, 0.0505], ["O", 0.7957, 0.5311, 0.7055], ["O", 0.4875, 0.4946, 0.5272], ["O", 0.7478, 0.7579, 0.5151], ["O", 0.7991, 0.1791, 0.5199], ["Si", 0.362, 0.2348, 0.1899], ["O", 0.1454, 0.0626, 0.7084], ["O", 0.9794, 0.2956, 0.5392], ["O", 0.4009, 0.7422, 0.2623], ["O", 0.5531, 0.8537, 0.596], ["O", 0.9338, 0.5895, 0.8756], ["O", 0.3214, 0.2092, 0.7353], ["O", 0.336, 0.3638, 0.1614], ["Si", 0.1958, 0.1759, 0.774], ["Si", 0.8183, 0.0531, 0.5546], ["Si", 0.8679, 0.161, 0.7842], ["O", 0.8121, 0.0959, 0.0929], ["O", 0.2613, 0.1663, 0.1404], ["O", 0.3358, 0.652, 0.9146], ["O", 0.7006, 0.8247, 0.9828], ["O", 0.6686, 0.0809, 0.2744], ["O", 0.6958, 0.8463, 0.7636], ["Si", 0.9251, 0.5694, 0.7402], ["Si", 0.3947, 0.1687, 0.4406], ["O", 0.5592, 0.1772, 0.9234], ["Si", 0.2269, 0.6471, 0.7078], ["Si", 0.7169, 0.8024, 0.1149], ["O", 0.2111, 0.6371, 0.2407], ["O", 0.0017, 0.6195, 0.1869], ["O", 0.2318, 0.4708, 0.9925], ["O", 0.4139, 0.411, 0.7104], ["O", 0.519, 0.7631, 0.8604], ["O", 0.0765, 0.0454, 0.4961], ["O", 0.6094, 0.0254, 0.0611], ["O", 0.8977, 0.2807, 0.7435], ["O", 0.9262, 0.1307, 0.9027], ["O", 0.646, 0.4449, 0.8569], ["O", 0.381, 0.2324, 0.3246], ["Si", 0.8748, 0.2677, 0.4538], ["Si", 0.1681, 0.072, 0.3963], ["Al", 0.2526, 0.08, 0.0189], ["Si", 0.4537, 0.5233, 0.6562], ["O", 0.5576, 0.0209, 0.7608], ["O", 0.9911, 0.2071, 0.1221], ["O", 0.4806, 0.1962, 0.1289], ["O", 0.4825, 0.9378, 0.2376], ["O", 0.6238, 0.4907, 0.353], ["O", 0.9557, 0.6892, 0.6903], ["O", 0.8661, 0.9657, 0.4617], ["Si", 0.1181, 0.9449, 0.1905], ["Si", 0.0037, 0.1536, 0.2473], ["O", 0.8157, 0.6997, 0.1092], ["O", 0.7355, 0.1465, 0.7861], ["Si", 0.4522, 0.6998, 0.9593], ["Si", 0.7576, 0.3883, 0.0866], ["Si", 0.2176, 0.5893, 0.9345], ["Si", 0.0016, 0.3307, 0.6724], ["O", 0.0376, 0.8791, 0.6254], ["O", 0.8205, 0.5601, 0.298], ["O", 0.4971, 0.08, 0.4417], ["O", 0.8723, 0.7682, 0.3113]]}, "run_times": ["r²SCAN and HSE06 on the channel's crystal in our DFT code (8 atoms): 64 s on 16 vCPUs (AMD EPYC).", "melt, quench and vibrations of the glass with PET-MAD, 6 runs (118 atoms): 2,426 to 2,746 s each on 4 vCPUs (AMD EPYC).", "r²SCAN relaxation of the glass in our DFT code, 6 runs (118 atoms): 82 to 181 s each on 16 vCPUs (AMD EPYC, Intel Xeon).", "levels of the glass in our DFT code, once with HSE06 and twice with dielectric-dependent PBE0, 6 runs (118 atoms): 219 to 574 s each on 16 vCPUs (AMD EPYC, Intel Xeon).", "melt and quench of the insulator on the channel with PET-MAD, 10 runs (277 atoms): 656 to 2,499 s each on 16 vCPUs (AMD EPYC, Intel Xeon).", "r²SCAN relaxation of the stack in our DFT code, 10 runs (277 atoms): 519 to 1,023 s each on 16 vCPUs (Intel Xeon)."]}